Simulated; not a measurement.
{"formula": "Nd2CuGe2O8", "space_group": "Cm", "property": "effective masses", "method": {"name": "r²SCAN without spin–orbit coupling or phonons, as the bare bands' conductivity masses, averaged over each edge's carriers at 300 K", "program": "Our DFT code and BoltzTraP2 26.3.1", "known_error": "We have no test on magnets or on bands as narrow as its electrons' and holes', whose masses depend strongly on the functional, and whose real carriers often hop as small polarons."}, "notes": ["A carrier's mass is the harmonic mean over directions.", "The distance to the next band is the least at one k-point, among the states within 0.1 eV of the edge.", "Real 4f levels, which are left out, can lie within the gap, and then take the place of a band edge.", "The moments are held in their order, which a real crystal may have lost at 300 K. Another order, even of nearly the same energy, can halve or double a heavy mass.", "Values are capped at 50 mₑ. A heavier mass is only rough, and the interpolation's noise can make it far too light.", "Coordinates of k are in the reciprocal axes of the conventional cell.", "The remaining notes are on the crystal's structure and ground state.", "Nd is calculated as trivalent, with its 4f electrons held in the core, so their moment and levels are left out. Its PAW file is pslibrary's, regenerated with an added f projector that was set by agreement with VASP.", "r²SCAN can choose the wrong magnetic order, or give one to a crystal that really has none."], "caution": "Some of these results are doubtful; see the notes after them.", "structure": {"cell": {"a": 9.815, "b": 15.352, "c": 5.165, "beta": 120.6}, "sites": [["Nd", "4b", 0, 0.1204, 0], ["Nd", "4b", 0.0012, 0.3789, 0.4814], ["Cu", "4b", 0.2084, 0.2932, 0.1807], ["Ge", "2a", 0.2444, 0, 0.7808], ["Ge", "2a", 0.7373, 0, 0.1812], ["Ge", "4b", 0.2586, 0.2106, 0.7304], ["O", "2a", 0.0764, 0, 0.818], ["O", "2a", 0.4082, 0, 0.1457], ["O", "2a", 0.5792, 0, 0.8047], ["O", "2a", 0.9089, 0, 0.1524], ["O", "4b", 0.0963, 0.241, 0.3703], ["O", "4b", 0.2301, 0.4064, 0.3763], ["O", "4b", 0.2431, 0.0924, 0.5689], ["O", "4b", 0.2471, 0.1731, 0.0477], ["O", "4b", 0.253, 0.3257, 0.8816], ["O", "4b", 0.4384, 0.2319, 0.7444]], "relaxed_in": "r²SCAN", "starting_structure": "a calculated one from the Materials Project"}, "values": {"electron_mass_mₑ": 21, "electron_masses_by_direction_mₑ": {"along c": 7.5, "normal to the bc plane": "over 50", "along b": "over 50"}, "electron_density_of_states_mass_mₑ": 14, "effective_density_of_conduction_states_at_300_K_per_cm3": 1.3e+21, "conduction_bottom_at": "zone-boundary point k = (0.5, 0.5, −0.5)", "distance_to_the_next_conduction_band_of_its_spin_eV": 1.74, "hole_mass_mₑ": 12, "hole_masses_by_direction_mₑ": {"along c": 5.1, "normal to the bc plane": 36, "along b": 50}, "hole_density_of_states_mass_mₑ": 10, "effective_density_of_valence_states_at_300_K_per_cm3": 8.4e+20, "valence_top_at": "zone-boundary point k = (0.5, 0.5, 0)", "distance_to_the_next_valence_band_of_its_spin_eV": 0.19}, "ground_state": {"method": "r²SCAN", "program": "our DFT code", "energy_above_hull_meV_per_atom": 0, "magnetic_order_without_4f_moments": "antiferromagnetic"}, "notes_on_the_results": {"notes": ["Electrons, whose edge lies at the zone-boundary point k = (0.5, 0.5, −0.5): 7.50 mₑ along c, 220 normal to the bc plane and 290 along b, with a harmonic mean of 21.2. Their density-of-states mass, with all bands and valleys, is 13.6 mₑ. At the edge's own wavevector, the next band of its spin lies 3.32 eV higher. Among the states within 0.1 eV of the edge, that vertical distance falls to about 1.74 eV.", "The gap of these bands, 1.70 eV, is well under HSE06's, 3.96, but HSE06 can overstate the gaps of such compounds, so either may be the nearer.", "The remaining notes are on the crystal's structure and ground state.", "Without a U, the gap in r²SCAN of a compound with moments on an open d shell can be several times too narrow."]}, "run_times": {"this_property": ["Our DFT code, r²SCAN single point with band energies, 4 runs (26 atoms, 112 k-points, spin-polarised): from 99 s (bands at 82 k-points) to 3.0 min (bands at 320 k-points) on 16 vCPUs (AMD EPYC), summing to 10 min.", "BoltzTraP2, band interpolation and Boltzmann transport (26 atoms, 6 bands, 351 irreducible k-points): 7 s on 4 vCPUs (AMD EPYC).", "Together these used 2.8 vCPU-hours."]}}